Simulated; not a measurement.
{"formula": "La2Pd3Al4Ge", "space_group": "P-4m2", "property": "orbital make-up of the electronic states", "method": {"name": "r²SCAN, with Löwdin's projections of the states", "program": "our DFT code", "known_error": "In our tests on 61 crystals, our DFT code and VASP agreed within 0.05 eV on a centre and 1 point on a share nine times in ten, but another choice of orbitals often changes a share by 10 to 60% of itself, and typically moves a centre by 0.1 eV, or by 0.3 for an early metal's d and 0.7 for a metal's p."}, "notes": ["Our DFT code projects the states on free atoms' orbitals, made orthogonal by Löwdin's method, and our own script averages over energy, so counts and shares are approximate.", "A shell's centre is the mean energy of the middle 80% of its filled states, over all its element's atoms, and its marks are the means around their 10% and 90% points. Its count includes its share of the bonds, so a formally empty shell has one too.", "Energies are from the Fermi level, and states are counted down to −12 eV, or −17 for La 5d, Al 3p, Ge 4s and Ge 4p. A shell may have gaps between its marks, so its centre is a mean and needn't be a level. Weight in a distant band can pull a mark far out, and the centre too.", "Densities of states are of both spins, and are converged to about 5%, except beside narrow peaks and in dips. Those at the Fermi level are averaged over about 0.1 eV, so beside a steep edge they take in its tail.", "The rest of the states lies in shells that aren't named, such as most elements' outer s, or in no orbital, as between the atoms. Most metals' empty p shells aren't projected on, so their neighbours' counts and shares take in part of that weight.", "The d shell of La is wide enough to take in part of the neighbours' states, so its weight in the filled states and at the Fermi level can be too high.", "The f shell of La is empty in the free atom, so its count is mixed in from other states, and its weight in the filled states and at the Fermi level depends much on the projection."], "structure": {"cell": {"a": 4.39, "c": 10.306}, "sites": [["La", "2g", 0, 0.5, 0.248], ["Pd", "1a", 0, 0, 0], ["Pd", "2g", 0, 0.5, 0.6253], ["Al", "1c", 0.5, 0.5, 0.5], ["Al", "1d", 0, 0, 0.5], ["Al", "2g", 0, 0.5, 0.8649], ["Ge", "1b", 0.5, 0.5, 0]], "relaxed_in": "r²SCAN", "starting_structure": "a calculated one from the Alexandria database"}, "values": {"filled_shells": {"La 5d": {"electrons_per_atom": 2.1, "centre_eV": -2.26, "lower_mark_eV": -6.1, "upper_mark_eV": -0.2}, "La 4f": {"electrons_per_atom": 0.2, "centre_eV": -1.83, "lower_mark_eV": -4.7, "upper_mark_eV": -0.2}, "Pd 4d": {"electrons_per_atom": 9.3, "centre_eV": -3.59, "lower_mark_eV": -4.7, "upper_mark_eV": -2.3}, "Al 3p": {"electrons_per_atom": 2.0, "centre_eV": -2.76, "lower_mark_eV": -6.7, "upper_mark_eV": -0.3}, "Ge 4s": {"electrons_per_atom": 1.3, "centre_eV": -8.89, "lower_mark_eV": -10.3, "upper_mark_eV": -2.8}, "Ge 4p": {"electrons_per_atom": 2.9, "centre_eV": -3.55, "lower_mark_eV": -6.5, "upper_mark_eV": -1.0}}, "states_at_the_fermi_level_per_eV_per_atom": 0.59, "mean_states_per_eV_per_atom_in_ranges_from_the_fermi_level": {"−1.5 to 0 eV": 0.5, "−0.3 to 0 eV": 0.66, "0 to 0.3 eV": 0.56, "0 to 1.5 eV": 0.38}, "shares_at_the_fermi_level_percent": {"Al 3p": 38, "La 5d": 34, "Pd 4d": 10, "Ge 4p": 4, "La 4f": 3, "Ge 4s": 1, "the rest": 11}, "states_at_the_fermi_level_per_eV_per_atom_of_its_element": {"La 5d": 0.98, "La 4f": 0.083, "Pd 4d": 0.2, "Al 3p": 0.55, "Ge 4s": 0.042, "Ge 4p": 0.21}}, "ground_state": {"method": "r²SCAN", "program": "our DFT code", "energy_above_hull_meV_per_atom": 82, "magnetic_order": "none"}, "notes_on_the_results": {"notes": ["Within 1.5 eV of the Fermi level the density of states, per eV and atom and averaged over about 0.1 eV, is highest (0.69) at −0.15 eV. It stays above half of that from −2.78 to +0.68 eV, which reaches beyond those 1.5 eV. Within 1.5 eV of the Fermi level it is lowest (0.26) at +1.35 eV."]}, "run_times": {"this_property": ["Our DFT code, r²SCAN single point with density of states (10 atoms, 256 k-points, 1,575-point k-mesh for the density of states): 26 s on 16 vCPUs (AMD EPYC)."]}}